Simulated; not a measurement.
{"formula": "MgMnHfS4", "space_group": "Imma", "property": "band gap and magnetic moments under pressure", "method": {"name": "r²SCAN, from cells of slightly less and more volume with the shape and atoms relaxed, at 0 K", "program": "dft", "known_error": "In our tests of r²SCAN on nine mostly stiff crystals without moments, the gap's dE/d ln V was on average 1.0 eV from the measured one and its dE/dP 7 meV per GPa, though a soft crystal's error per GPa can be many times that, and those tests say nothing of a magnet's slopes."}, "notes": ["The slopes leave out spin–orbit coupling, which can change them.", "The remaining notes are on the crystal's structure and ground state.", "r²SCAN can choose the wrong magnetic order, or give one to a crystal that really has none."], "caution": "The crystal's structure or ground state is in some doubt; see the notes after the results.", "structure": {"cell": {"a": 7.431, "b": 7.496, "c": 10.738}, "sites": [["Mg", "4e", 0, 0.25, 0.6403], ["Mn", "4c", 0.25, 0.25, 0.25], ["Hf", "4a", 0, 0, 0], ["S", "8h", 0, 0.0189, 0.2354], ["S", "8i", 0.2361, 0.25, 0.0016]], "relaxed_in": "r²SCAN", "starting_structure": "a calculated one from the Alexandria database"}, "values": {"gap_slope_with_pressure_meV_per_GPa": -52.8, "gap_slope_with_log_volume_eV": 3.77, "least_direct_gap_slope_with_log_volume_eV": 3.77, "log_moment_slope_with_log_volume": 0.15, "hydrostatic_bulk_modulus_GPa": 71.3}, "ground_state": {"method": "r²SCAN", "program": "dft", "energy_above_hull_meV_per_atom": 44, "band_gap_eV": 0.48, "band_gap_with_spin_orbit_eV": 0.49, "magnetic_order": "antiferromagnetic"}, "notes_on_the_results": {"notes": ["With 2% less and more volume (steps of 0.02 in ln V), and the shape and atoms relaxed, in the same magnetic order, the pressure changes by +1.49 and −1.37 GPa, which is a bulk modulus of 71.3 GPa. Each 1% of volume changes a by 0.38%, b by 0.26% and c by 0.36%.", "The r²SCAN gap changes by −76 meV when squeezed and by +75 meV when stretched, so dE/d ln V is 3.77 eV and dE/dP is −52.8 meV per GPa.", "The gap stays direct, so the least direct gap has nearly the same slope.", "The integral of the spin density's size, which is 0.69 μB per atom, changes by −0.31% when squeezed and by +0.29% when stretched, so d ln m/d ln V is 0.15.", "The remaining notes are on the crystal's structure and ground state.", "Without a U, the gap in r²SCAN of a compound with moments on an open d shell can be several times too narrow."]}, "run_times": {"this_property": ["r²SCAN relaxation in a fixed cell, 6 runs (28 atoms, 72 k-points, spin-polarised): from 36 s (1 step) to 83 s (3 steps) on 16 vCPUs (AMD EPYC), summing to 5.9 min.", "r²SCAN single point with band energies, 3 runs (28 atoms, 72 k-points, bands at 33 k-points, spin-polarised): 34 to 45 s each on 16 vCPUs (AMD EPYC), summing to 2.0 min.", "Together these used 2.1 vCPU-hours."]}}